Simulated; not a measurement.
{"property": "capture of carriers at a defect's level", "host": "bulk hexagonal BN", "formula": "BN", "space_group": "P6_3/mmc", "defect": "an interstitial H", "symbol": "H_i", "level": "(0/-1)", "series": ["Capture at the levels of H_i in bulk hexagonal BN", "Capture at the (0/-1) level of H_i in bulk hexagonal BN, alone and with a neighbouring defect", "Capture at the (0/-1) level of interstitials in bulk hexagonal BN", "Capture at the (0/-1) level of interstitial H, in several hosts"], "method": "Every value is calculated by DFT, and not measured, in our plane-wave PAW DFT code. Each is under its method's name: the screened hybrid HSE06; DD-r²SCAN, which is r²SCAN with a share of 1/ε∞ = 0.262 of unscreened exact exchange; the middle-range hybrid HISS; or plain r²SCAN, whose gap is too narrow. The cell has 168 sites, on the measured lattice (Wyckoff, Crystal Structures, volume 1, 1963), with one mean-value k-point and smooth cutoffs centred on 480 eV (HSE06 and HISS) and 510 eV (DD-r²SCAN and r²SCAN). Each charge's start came from a search of many sites, shapes and spins in r²SCAN and HSE06, on an earlier build. HSE06 relaxed those starts. To find two states that a downhill path joins, one charge's structure is then given the other charge and relaxed. Each method relaxed both states at those spins, and followed each along the line through the minima, with closed shells kept unpolarised. Lower electronic states were searched for at both minima's structures, and not at the other points. The points take a looser SCF tolerance than the default, which moved a test's energy by under 0.2 meV. Where the carrier leaves its orbital on the defect, the difference of the two curves is extended as a straight line. Levels have Kumagai and Oba's correction (Phys. Rev. B 89, 195205), and count from that method's own band edges. The ions beyond the cell are added, as a second vibration that a point charge displaces, to the relaxation energies, Huang–Rhys factors, light, barriers and cross-sections. Cross-sections follow Alkauskas, Yan and Van de Walle (Phys. Rev. B 90, 075202), on each method's anharmonic curves. All take HSE06's electron–phonon coupling with the bands within 26 meV of the edge, uncorrected for the cell's charge, and a point charge's Sommerfeld factor at HSE06's harmonic mean mass. That analysis is by our own code. There is no spin–orbit coupling, dispersion term, vibrational entropy or narrowing of the gap by vibrations.", "lab_check": {"result": "This kind missed most of the marks that were set before it was compared with measurements. Only its levels passed. The figures are HSE06's, mostly for Si, Ge and GaN, and no gate oxide or silicon nitride was checked.", "levels": "Passed in HSE06 and DD-r²SCAN, and missed in the other two. 55 of 57 were found, and missed by 0.13 eV on average (10% of the gap), and by up to 0.67. DD-r²SCAN's missed by 0.13, HISS's by 0.18 and r²SCAN's by 0.28. Differences within a host missed by 0.14 eV, which is 90% of their mean size, though those over 0.2 eV had the right sign in 93% of pairs. The only three in oxides (Ga₂O₃ and ZnO) were all about 0.4 eV too shallow (34 to 71% of their depth). HSE06's gaps of GaN and AlN are 8% too narrow, and the other hybrids' 5 to 16% too wide. Oxides' gaps may be further off.", "relaxation_energies": "Missed. 20 were too large by 0.17 eV on average (53% of the measured mean), as an offset and not a factor, and the other hybrids' were larger still. In GaN about 0.07 eV of that comes from how the measured ones are defined. Changes within a host were good to 28%, and those over 0.1 eV had the right sign in 96% of pairs. Ten phonon energies were 37% too low, largely as they leave out the ions beyond the cell.", "light": "Missed. All 16 energies were too low, by 0.45 eV on average (17%; DD-r²SCAN's missed by 12% and HISS's by 11%) and by up to 1.3 in ZnO, though changes over 0.2 eV within a host all had the right sign. Ten widths in GaN were within 11% on average, but their order was unreliable.", "cross_sections": "Missed badly. 30 of 44 got a value. The 16 that release under three times their relaxation energy were off by a median factor of 10, and by up to 10⁵. The other 14 were off by a median factor of about 6,000, and by up to 10¹⁰ or more, nearly all too low, as were all 7 at attractive centres.", "barriers": "Missed. The cross-sections' own had a value for only 11, which missed by 0.02 eV on average, or as much as their size. Of the 16 classical barriers on the curves, 8 were under 0.1 eV, and the rest were 0.12 to 2.3 eV. So a high barrier or a small cross-section here doesn't show that the real capture is slow."}, "known_error": "A random sample, of 69 levels of 25 defects, was repeated in HSE06 in a cell about twice as large, at one k-point. In gaps over 2 eV the levels moved by 0.3% of the gap on average, the relaxation energies by 1.5% of their mean and the barriers by 5% of theirs. In narrower gaps those were 1.3%, 7% and 27%, the last mostly in a few cases. Cross-sections typically moved under twofold, but at worst by over 10⁵ (in Ge). By the later, fuller set of those repeats, about one in nine distances between the minima, and one in seven Huang–Rhys factors, moved by 10% or more. Searching 26 crossings in all coordinates changed their barriers by about 20% of their mean, and lowered 5 by over 0.1 eV. In a small cell, VASP's HSE06 repeated 172 sums of the two relaxation energies to 0.3% of their mean in the wider gaps, and to 0.5% in the narrower. In one more it ended in another electronic state, and was 55% higher. A barrier that rests on an extended curve is rough. Searching 61 defects again, with three times the random moves, found a lower state at 7 of their 183 stable charges (4%).", "definitions": "Q is the mass-weighted distance along the straight line from the higher charge's minimum (x = 0) to the lower's (x = 1). A charge's relaxation energy is its energy at the other's structure above its own minimum. Its phonon energy is from the cell's curvature along Q about that minimum, and its Huang–Rhys factor counts the phonons in its relaxation. A barrier on the curves is the least classical energy at which the two states meet, with the carrier at its band's edge. Tunnelling or a crossing off the line can make a real activation energy far lower, and a repulsive centre's field adds to it. Marcus's is (released − λ)²/4λ, for the mean relaxation energy λ, where the two are within twofold. A capture is inverted if it releases more than the final charge's relaxation energy. Light's energies are vertical ones, between the level and that band's edge. They're given where they lie in the gap and both charges keep the carrier on the defect, and don't show that it glows. A width is at half height, for a Gaussian. It takes one vibration along the line for all those in the cell, and so is narrower than they would give wherever soft and stiff ones both take part. A cross-section is for direct capture by many phonons alone, into one final structure, and is the coefficient over √(3kT/m), with the density-of-states mass. It leaves out capture through excited or hydrogen-like states, other vibrations, Auger capture and light, so a real one can be far larger. The carrier is taken to be in its band, though many oxides trap holes by themselves. A host's atom between the sites, with an empty site beside it, has sometimes just swung aside by about 1 Å, with its bonds whole. A small v is a vacancy.", "notes_with_values_in_HSE06_unless_they_name_another_method": ["Some of these results are doubtful; see the notes after them."], "band_gap_eV": {"HSE06": 5.54, "DD-r²SCAN": 6.74, "HISS": 6.26, "r²SCAN": 4.79}, "level_above_valence_band_eV": {"HSE06": 2.48, "DD-r²SCAN": 3.09, "HISS": 2.85, "r²SCAN": 2.02}, "distance_between_the_minima_u½Å": {"HSE06": 1.61, "DD-r²SCAN": 1.54, "HISS": 1.6, "r²SCAN": 1.53}, "longest_move_of_an_atom_Å": {"HSE06": 0.22, "DD-r²SCAN": 0.21, "HISS": 0.21, "r²SCAN": 0.21}, "part_of_each_relaxation_energy_from_ions_beyond_the_cell_eV": 0.12, "states": [{"charge": 0, "net_spin_μB": 1, "structure_in_HSE06": "One H lies between the sites, with 1 B at 1.37 Å.", "relaxation_energy_eV": {"HSE06": 0.82, "DD-r²SCAN": 0.93, "HISS": 0.99, "r²SCAN": 0.72}, "phonon_energy_meV": {"HSE06": 47, "DD-r²SCAN": 53, "HISS": 53, "r²SCAN": 46}, "Huang_Rhys_factor": {"HSE06": 16.0, "DD-r²SCAN": 16.0, "HISS": 17.0, "r²SCAN": 14.0}}, {"charge": -1, "net_spin_μB": 0, "structure_in_HSE06": "One H lies between the sites, with 1 B at 1.20 Å.", "relaxation_energy_eV": {"HSE06": 1.12, "DD-r²SCAN": 1.31, "HISS": 1.38, "r²SCAN": 1.0}, "phonon_energy_meV": {"HSE06": 60, "DD-r²SCAN": 70, "HISS": 70, "r²SCAN": 59}, "Huang_Rhys_factor": {"HSE06": 17.0, "DD-r²SCAN": 18.0, "HISS": 19.0, "r²SCAN": 16.0}}], "electron_capture": {"reaction": "H_i(0) + e⁻ → H_i(-1)", "centre": "neutral", "energy_released_eV": {"HSE06": 3.07, "DD-r²SCAN": 3.65, "HISS": 3.41, "r²SCAN": 2.77}, "barrier_rests_on_an_extended_curve_in": "HSE06", "Marcus's_barrier_eV": {"HSE06": 1.13, "DD-r²SCAN": 1.42, "HISS": 1.05, "r²SCAN": 1.06}, "emitted_light_eV": {"HSE06": 1.95, "DD-r²SCAN": 2.34, "HISS": 2.03, "r²SCAN": 1.77}, "its_width_at_0_K_eV": {"HSE06": 0.68, "DD-r²SCAN": 0.75, "HISS": 0.76, "r²SCAN": 0.65}, "absorbed_light_that_frees_the_carrier_eV": {"HSE06": 3.89, "DD-r²SCAN": 4.58, "HISS": 4.39, "r²SCAN": 3.48}, "direct_multiphonon_cross_section_at_300_K_cm²": {"HSE06": 2.4e-20, "DD-r²SCAN": 1.2e-21, "HISS": 4.7e-20, "r²SCAN": 9.4e-20}, "its_range_among_the_hybrids_in_decades": 1.6, "in_HSE06": {"coupling_eV_per_u½Å": 0.035, "coupling_taken_at": "H_i(-1)", "Sommerfeld_factor_at_300_K": 1.0, "coefficient_at_300_K_cm³_per_s": 2.6e-13, "cross_section_cm²": {"150 K": 8.8e-21, "450 K": 9.6e-20}, "its_activation_energy_near_300_K_eV": 0.07}}, "hole_capture": {"reaction": "H_i(-1) + h⁺ → H_i(0)", "centre": "attractive", "energy_released_eV": {"HSE06": 2.48, "DD-r²SCAN": 3.09, "HISS": 2.85, "r²SCAN": 2.02}, "barrier_on_the_curves_eV": {"DD-r²SCAN": "not found, as too few points count", "HISS": "not found, as too few points count"}, "Marcus's_barrier_eV": {"HSE06": 0.58, "DD-r²SCAN": 0.86, "HISS": 0.59, "r²SCAN": 0.4}, "emitted_light_eV": {"HSE06": 1.65, "DD-r²SCAN": 2.15, "HISS": 1.86, "r²SCAN": 1.3}, "its_width_at_0_K_eV": {"HSE06": 0.52, "DD-r²SCAN": 0.56, "HISS": 0.57, "r²SCAN": 0.5}, "absorbed_light_that_frees_the_carrier_eV": {"HSE06": 3.6, "DD-r²SCAN": 4.4, "HISS": 4.23, "r²SCAN": 3.02}, "doubts_on_the_cross_section": "In HSE06 the capture releases over three times its relaxation energy, where one vibration gives far too little, and other routes usually take over. An attractive centre often captures much faster through its hydrogen-like states.", "direct_multiphonon_cross_section_at_300_K_cm²": {"HSE06": 1.9e-19, "r²SCAN": 8.6e-18}, "in_HSE06": {"coupling_eV_per_u½Å": 0.024, "coupling_taken_at": "H_i(0)", "Sommerfeld_factor_at_300_K": 37.0, "coefficient_at_300_K_cm³_per_s": 1.4e-12, "cross_section_cm²": {"150 K": 2.7e-19, "450 K": 2.2e-19}, "its_activation_energy_near_300_K_eV": 0.0}}, "agreement_between_methods": {"the_level_lies": {"in the gap's lower half": "HSE06, DD-r²SCAN, HISS and r²SCAN"}, "the_lower_barrier_on_the_curves_is": {"the electron's": "HSE06 and r²SCAN"}, "the_electron's_capture_is": {"inverted": "HSE06, DD-r²SCAN, HISS and r²SCAN"}, "the_hole's_capture_is": {"inverted": "HSE06, DD-r²SCAN, HISS and r²SCAN"}, "range_of_λ_among_the_hybrids_as_percent_of_its_mean": 19}, "atoms_in_HSE06": {"orbital_that_takes_the_carrier": "By Löwdin's projections at x = 0.5 and one k-point, which can make like atoms differ, it has 29% on H1 (mostly s), 12% on N4 (mostly p), 11% on N2 (mostly p), 11% on N3 (mostly p), 10% on B1 (mostly p) and 5% on N1 (mostly p), and 2% on the half of the atoms that is furthest from the defect.", "bonds_and_near_distances_that_change_most_Å_from_0_to_-1": ["B1–H1 1.371 → 1.204", "B1–N2 1.478 → 1.536", "B1–N3 1.478 → 1.536", "N4–B1 1.478 → 1.535", "B4–N2 1.439 → 1.415", "B3–N3 1.438 → 1.415"], "columns": "atom | place at x = 0, in Å from the defect's middle | move to x = 1, in Å | moments at x = 0 and 1, in μB | Bader charges likewise", "nearest_atoms": ["H1 | 0.00 0.00 0.00 | 0.00 0.00 -0.01 | 0.28 0.00 | -0.14 -0.66", "B1 | 0.00 0.00 1.37 | 0.00 0.00 -0.17 | 0.12 0.00 | 2.17 2.18", "N1 | 0.00 0.02 -2.00 | 0.00 -0.01 -0.22 | 0.08 0.00 | -2.25 -2.29", "N2 | 1.27 0.73 1.55 | 0.01 0.01 0.07 | 0.11 0.00 | -2.22 -2.26", "N3 | -1.27 0.73 1.55 | -0.01 0.01 0.07 | 0.11 0.00 | -2.22 -2.26", "N4 | 0.00 -1.47 1.55 | 0.00 -0.01 0.07 | 0.11 0.00 | -2.22 -2.26", "B2 | -1.25 0.75 -1.96 | 0.01 -0.01 -0.10 | 0.01 0.00 | 2.29 2.29", "B3 | -2.51 0.00 1.52 | 0.01 0.01 0.05 | 0.01 0.00 | 2.28 2.28", "B4 | 2.51 0.00 1.52 | -0.02 0.01 0.05 | 0.01 0.00 | 2.28 2.28"]}, "curves_in_HSE06": {"columns": "x | Q in u½Å | the cell's energy in eV above its own minimum, of H_i(0) | of H_i(-1). Brackets mark a point that the curve leaves out, as one charge's electrons are changing their state there or before it, and a dash one that wasn't obtained.", "points": ["-2.00 | -3.23 | 2.547 | (6.047)", "-1.45 | -2.33 | 1.386 | (4.642)", "-0.94 | -1.51 | 0.595 | 3.248", "-0.45 | -0.72 | 0.138 | 1.975", "0.00 | 0.00 | 0.000 | 1.003", "0.25 | 0.40 | 0.044 | 0.582", "0.50 | 0.81 | 0.175 | 0.267", "0.75 | 1.21 | 0.394 | 0.068", "1.00 | 1.61 | 0.703 | 0.000", "1.36 | 2.19 | 1.310 | 0.151", "1.71 | 2.76 | 2.106 | 0.613", "2.06 | 3.32 | 3.134 | 1.414", "2.42 | 3.90 | (4.481) | 2.618"]}, "host_crystal": {"primitive_cell_Å": ["2.5040 0.0000 0.0000", "-1.2520 2.1685 0.0000", "0.0000 0.0000 6.6610"], "supercell_matrix": [[-2, 3, -1], [-2, 3, 1], [5, 3, -1]], "nearest_image_Å": 12.8, "means_over_directions_in_r²SCAN": {"optical_permittivity": 3.82, "static_permittivity": 5.16, "mean_longitudinal_optical_phonon_meV": 189}, "masses_of_one_band_and_valley_in_HSE06": {"electron": {"density_of_states": 1.2, "harmonic_mean": 0.63}, "hole": {"density_of_states": 2.4, "harmonic_mean": 1.3}}}, "notes_on_the_results": {"notes_with_values_in_HSE06_unless_they_name_another_method": ["H_i(0) is never the lowest charge (a negative U), by at least 0.57 eV: +1 and -1 are equal at 3.04 eV from the valence band's edge.", "In HSE06, DD-r²SCAN and HISS the carrier moves to other atoms on the way to the valence band, and the curves follow it. Its first orbital might give a lower barrier."]}, "run_times": ["HSE06 relaxation and search for lower electronic states in our DFT code, 3 runs (169 atoms): 15 to 20 s each on one H100.", "HSE06 in our DFT code: both charges' relaxations, the points of both curves, and the searches for lower electronic states (169 atoms): 102 s on one H100.", "HSE06 relaxation of the perfect supercell, and band edges in the primitive cell, in our DFT code (168 atoms): 11 s on one H200.", "HSE06 electron–phonon couplings with the band edges in our DFT code (169 atoms): 146 s on one H100.", "DD-r²SCAN in our DFT code: both charges' relaxations, the points of both curves, and the searches for lower electronic states (169 atoms): 132 s on one H100.", "DD-r²SCAN relaxation of the perfect supercell, and band edges in the primitive cell, in our DFT code (168 atoms): 18 s on one H200.", "HISS in our DFT code: both charges' relaxations, the points of both curves, and the searches for lower electronic states (169 atoms): 153 s on one H100.", "HISS relaxation of the perfect supercell, and band edges in the primitive cell, in our DFT code (168 atoms): 29 s on one H100.", "r²SCAN in our DFT code: both charges' relaxations, the points of both curves, and the searches for lower electronic states (169 atoms): 412 s on 32 vCPUs (AMD EPYC 9755).", "r²SCAN relaxation of the perfect supercell, and band edges in the primitive cell, in our DFT code (168 atoms): 11 s on 32 vCPUs (AMD EPYC)."]}